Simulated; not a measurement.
{"formula": "ZnBe3O4", "space_group": "I-42m", "property": "electric field gradients and quadrupole couplings", "method": {"name": "r²SCAN", "program": "dft", "known_error": "In our tests on 74 crystals, 83 quadrupole couplings of various elements lay typically 10% from the measured ones, and within 25% four times in five, though small ones can be far off."}, "notes": ["The gradients are for atoms at rest. Vzz is the tensor's principal value of largest size. A coupling is the size of eQVzz/h, for the isotope's tabulated quadrupole moment Q (Stone, IAEA, INDC(NDS)-0833, 2021). A site's number counts its element's sites in the structure's order.", "The remaining notes are on the crystal's structure and ground state.", "The gap in r²SCAN is typically 20 to 30% too narrow, by our tests."], "structure": {"cell": {"a": 4.021, "c": 7.839}, "sites": [["Zn", "2a", 0, 0, 0], ["Be", "2b", 0, 0, 0.5], ["Be", "4d", 0, 0.5, 0.25], ["O", "8i", 0.2209, 0.2209, 0.3631]], "relaxed_in": "r²SCAN", "starting_structure": "a calculated one from the Materials Project"}, "values": {"sites": {"Zn": {"Vzz_1e21_V_per_m2": 0.71, "asymmetry": 0.0, "Vzz_axis": "along c", "isotope": "67Zn", "quadrupole_coupling_size_MHz": 2.1, "highest_NQR_line_MHz": 0.631}, "Be1": {"Vzz_1e21_V_per_m2": -0.27, "asymmetry": 0.0, "isotope": "9Be", "quadrupole_coupling_size_MHz": 0.343, "highest_NQR_line_MHz": 0.172}, "Be2": {"Vzz_1e21_V_per_m2": 0.2, "asymmetry": 0.0, "isotope": "9Be", "quadrupole_coupling_size_MHz": 0.259, "highest_NQR_line_MHz": 0.13}, "O": {"Vzz_1e21_V_per_m2": -1.27, "asymmetry": 0.74, "isotope": "17O", "quadrupole_coupling_size_MHz": 0.785, "highest_NQR_line_MHz": 0.217}}}, "ground_state": {"method": "r²SCAN", "program": "dft", "energy_above_hull_meV_per_atom": 83, "magnetic_order": "none"}, "run_times": {"this_property": ["r²SCAN single point with electric field gradients (8 atoms, 600 k-points): 7 s on 4 vCPUs (AMD EPYC)."]}}